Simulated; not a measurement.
{"formula": "Cd4BeSe5", "space_group": "I-4", "property": "Seebeck coefficient against doping and temperature", "of": {"carriers": "electrons"}, "method": {"name": "Boltzmann equation at a constant relaxation time, on HSE06's bands with spin–orbit coupling, as our own script fitted them to its levels and r²SCAN's", "program": "The DFT code and BoltzTraP2 26.3.1"}, "notes": ["BoltzTraP2 interpolated the bands from 152 k-points that symmetry leaves distinct, and misses further points near the edges by about 1 meV.", "Each mass is that of one parabolic band with as many electrons and the same conductivity or Seebeck coefficient.", "The values without an axis are for grains of all orientations side by side.", "While one sign of carrier conducts, the coefficient depends on how the relaxation time changes with energy, and not on its length. The second set of values has scattering in proportion to the density of states, which in doped crystals missed measurements by more, nearly always falling short, and sometimes had the wrong sign.", "The highest power factor is sought among the dopings of 10¹⁷ to 10²¹ per cm³ that give the coefficient the carriers' own sign, and leave the Fermi level within 0.5 eV of the gap.", "Doping only moves the Fermi level in the static crystal's bands, which is crude at 10²¹ per cm³. Phonon drag and polarons are left out, and whether the crystal can be so doped or so heated isn't calculated.", "The remaining notes are on the crystal's structure and ground state.", "The gap in r²SCAN+rVV10 is typically 20 to 30% too narrow, by our tests."], "caution": "Some of these results are doubtful; see the notes after them.", "values": {"net_doping_per_cm3": [1e+18, 1e+19, 1e+20, 1e+21], "seebeck_coefficient_microvolt_per_K": {"300 K": [-243, -87, -23, null], "600 K": [-332, -153, -46, null], "900 K": [-388, -201, -69, null]}, "seebeck_coefficient_with_scattering_by_density_of_states_microvolt_per_K": {"300 K": [-194, -54, -6, null], "600 K": [-278, -105, -14, null], "900 K": [-329, -145, -24, null]}, "seebeck_coefficient_by_axis_microvolt_per_K": {"a": {"300 K": [-243, -87, -23, null], "600 K": [-332, -153, -46, null], "900 K": [-388, -201, -69, null]}, "c": {"300 K": [-243, -87, -23, null], "600 K": [-333, -153, -46, null], "900 K": [-388, -201, -69, null]}}, "conductivity_over_relaxation_time_1e18_per_ohm_m_s": {"300 K": [0.19, 1.8, 13, null], "600 K": [0.18, 1.7, 13, null], "900 K": [0.17, 1.6, 13, null]}, "conductivity_over_relaxation_time_by_axis_1e18_per_ohm_m_s": {"a": {"300 K": [0.19, 1.8, 13, null], "600 K": [0.18, 1.7, 13, null], "900 K": [0.17, 1.6, 12, null]}, "c": {"300 K": [0.2, 1.8, 13, null], "600 K": [0.18, 1.7, 13, null], "900 K": [0.17, 1.6, 13, null]}}, "fermi_level_above_the_conduction_band_bottom_eV": {"300 K": [0.0, 0.11, 0.45, null], "600 K": [-0.07, 0.09, 0.44, null], "900 K": [-0.15, 0.05, 0.43, null]}, "conductivity_mass_in_electron_masses": {"300 K": [0.15, 0.16, 0.22, null], "600 K": [0.16, 0.16, 0.22, null], "900 K": [0.17, 0.17, 0.22, null]}, "seebeck_mass_in_electron_masses": {"300 K": [0.14, 0.14, 0.17, null], "600 K": [0.14, 0.15, 0.17, null], "900 K": [0.15, 0.15, 0.17, null]}, "highest_power_factor_over_relaxation_time_1e10_W_per_m_K2_s": {"300 K": 1.5, "600 K": 4.0, "900 K": 7.2}, "doping_at_that_power_factor_per_cm3": {"300 K": 4e+18, "600 K": 1e+19, "900 K": 3e+19}, "seebeck_coefficient_at_that_power_factor_microvolt_per_K": {"300 K": -133, "600 K": -135, "900 K": -137}, "gap_of_these_bands_eV": 1.84}, "structure": {"cell": {"a": 9.291, "c": 5.929}, "sites": [["Cd", "8g", 0.1036, 0.2903, 0.4995], ["Be", "2a", 0, 0, 0], ["Se", "2c", 0, 0.5, 0.25], ["Se", "8g", 0.085, 0.8198, 0.7844]], "relaxed_in": "r²SCAN+rVV10", "starting_structure": "a calculated one, made by putting other elements into a structure from the Materials Project or the Crystallography Open Database and relaxing it with the learned potential PET-OMat"}, "ground_state": {"method": "r²SCAN+rVV10", "program": "dft", "energy_above_hull_meV_per_atom": 15, "magnetic_order": "none"}, "notes_on_the_results": {"notes": ["The bands are r²SCAN's, corrected by a fit to HSE06's own levels at 36 k-points. Near the edges the fit misses a point that is left out of it by about 1 meV, on average.", "The bands have a gap of 1.84 eV, against a gap of 1.41 eV in r²SCAN with spin–orbit coupling.", "Within 0.3 eV of their bottom, the conduction bands have minima at Γ (one valley).", "A null Seebeck coefficient at one doping is where the Fermi level would lie over 0.5 eV beyond the gap, which wasn't calculated."], "on_the_method": {"known_error": "In our only tests with gaps over 1 eV in r²SCAN, on three oxides and TiCoSb, whose gaps reach 2.2 eV, it fell short of all 14 measured coefficients, typically by a third."}}, "run_times": {"this_property": ["r²SCAN single point, 2 runs (10 atoms): 8 s (32 k-points) and 23 s (160 k-points) on 4 vCPUs (AMD EPYC).", "r²SCAN single point with band energies, 2 runs (10 atoms, 32 k-points): 9 s (bands at 3 k-points) and 19 s (bands at 42 k-points) on 4 vCPUs (AMD EPYC).", "r²SCAN+SOC single point with band energies, 4 runs (10 atoms, 32 k-points): from 22 s (bands at 28 k-points) to 44 s (bands at 63 k-points) on 16 vCPUs (AMD EPYC), summing to 2.2 min.", "r²SCAN+SOC single point with band energies, 2 runs (10 atoms, 32 k-points): 35 s (bands at 4 k-points) and 37 s (bands at 6 k-points) on 4 vCPUs (AMD EPYC).", "Gaussian-process model of a hybrid's correction to the bands, 3 runs: 1 s each on 4 vCPUs (AMD EPYC), summing to 3 s.", "HSE06+SOC single point with band energies, 4 runs (10 atoms, 3×3×3 k-mesh, light settings): from 2.2 min (bands at 6 k-points) to 2.5 min (bands at 9 k-points) on 32 vCPUs (AMD EPYC), summing to 9.1 min.", "BoltzTraP2, band interpolation and Boltzmann transport (10 atoms, 10 bands, 152 irreducible k-points): 8 s on 4 vCPUs (AMD EPYC).", "BoltzTraP2, band interpolation and search for valleys (10 atoms, 10 bands, 152 irreducible k-points): 5 s on 4 vCPUs (AMD EPYC).", "Together these used 5.6 vCPU-hours."]}}